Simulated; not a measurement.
{"formula": "CrAsS4", "space_group": "C2/m", "property": "one free layer's structure and bands, and the energy to peel it off the crystal", "method": {"name": "r²SCAN+rVV10, with HSE06 for the gap that is marked so", "program": "dft", "known_error": "Layers with moments or a Hubbard U are all but untested against measurement, and in our tests of r²SCAN+rVV10 on others its exfoliation energies lay within the wide scatter of measurements for three crystals and 35% under the one measurement for a fourth, the gaps of 11 monolayers were on average a fifth narrower than tunnelling spectra give on a substrate (which itself narrows them), and the ionisation energies of three dichalcogenides were within 0.15 eV of the usual values on a substrate, so that with the narrow gaps their affinities came out 0.4 to 0.6 eV too large, while wide-gap BN's ionisation energy was 1.5 eV too small. Those tests were all without HSE06."}, "notes": ["The gap is called direct or indirect in the zone of the layer's magnetic cell.", "Here k is in the reciprocal vectors of the layer's cell.", "The layer's values leave out spin–orbit coupling.", "The free layer keeps the order of spins that it has within the crystal, and no other was tried.", "The shortest contact between the crystal's layers is S–S.", "The layer was relaxed with about 14 Å of vacuum between its images, keeping its symmetry, and wasn't tested for distortions or unstable vibrations. Its cell is converged to about 0.3% by its stress, with any steps made between relaxations in fixed cells.", "The space group and the ground state are the bulk crystal's, as are the sizes of the errors in the later notes, though their warnings about the method hold for the layer too.", "The remaining notes are on the crystal's structure and ground state.", "r²SCAN+rVV10 can choose the wrong magnetic order, or give one to a crystal that really has none."], "caution": "Some of these results are doubtful; see the notes after them.", "structure": {"free_layer": {"layer_group_in_its_standard_setting": "p2/m11", "cell": {"a": 6.768, "b": 6.825, "gamma": 119.72}, "columns": ["element", "x", "y", "height_Å", "moment_within_its_sphere_μB"], "atoms": [["Cr", 0.0, 0.0, 0.0, 2.46], ["Cr", 0.5, 0.0, 0.0, -2.46], ["As", 0.0, 0.5, 0.0, 0.0], ["As", 0.5, 0.5, 0.0, 0.0], ["S", 0.3384, 0.6769, -1.368, 0.12], ["S", 0.8384, 0.6769, -1.368, -0.12], ["S", 0.3371, 0.1743, -1.327, 0.0], ["S", 0.8371, 0.1743, -1.327, 0.0], ["S", 0.1629, 0.8257, 1.327, 0.0], ["S", 0.6629, 0.8257, 1.327, 0.0], ["S", 0.1616, 0.3231, 1.368, -0.12], ["S", 0.6616, 0.3231, 1.368, 0.12]], "relaxed_in": "r²SCAN+rVV10"}, "bulk_crystal": {"cell": {"a": 13.147, "b": 3.391, "c": 5.934, "beta": 118.87}, "sites": [["Cr", "2a", 0, 0, 0], ["As", "2d", 0, 0.5, 0.5], ["S", "4i", 0.1191, 0, 0.4508], ["S", "4i", 0.3852, 0, 0.052]], "relaxed_in": "r²SCAN+rVV10", "starting_structure": "a calculated one from the Alexandria database"}}, "values": {"exfoliation_energy_meV_per_Å2": 18.6, "exfoliation_energy_meV_per_atom": 62, "exfoliation_energy_from_a_better_stacking_meV_per_Å2": 18.9, "layer_band_gap_eV": 0.39, "layer_gap_is_direct": null, "layer_least_direct_gap_eV": 0.45, "layer_least_direct_gap_at": "Γ", "layer_band_gap_hse06_eV": 0.72, "layer_ionisation_energy_eV": 6.29, "layer_electron_affinity_eV": 5.9, "layer_magnetic_order": "antiferromagnetic", "layer_thickness_between_outermost_nuclei_Å": 2.74, "layer_strain_when_freed_percent": {"least": -0.2, "greatest": -0.1}, "layer_spacing_in_the_crystal_Å": 5.76, "shortest_contact_between_layers_Å": 3.59}, "ground_state": {"method": "r²SCAN+rVV10", "program": "dft", "energy_above_hull_meV_per_atom": 67, "magnetic_order": "antiferromagnetic"}, "notes_on_the_results": {"notes": ["By an estimate from runs of rigid layers, the crystal would gain 0.3 meV/Å² by sliding its layers to another stacking.", "The layer's gap comes out indirect, with its valence top at Γ and its conduction bottom at a point near k = (0.21, −0.08), but by under 0.1 eV, too little for the method to settle.", "In HSE06, by the DFT code, at the same positions and without spin–orbit coupling, the layer's gap is 0.72 eV. The crystal's gap in HSE06 is 0.63 eV.", "The cell given is the layer's magnetic one, with 2 times the area of its chemical cell.", "The remaining notes are on the crystal's structure and ground state.", "Against the structure on which the magnetic orders were first compared, the lowest one's relaxation strains the crystal by up to 2.4%.", "Calculated moments can open a gap as narrow as this crystal's in one that is really a metal, as r²SCAN's do in TaSe₂, though a real gap may also be wider."]}, "run_times": {"this_property": ["r²SCAN+rVV10 single point, 10 runs (12 atoms, spin-polarised): from 7 s (25 k-points, cell with vacuum) to 19 s (175 k-points) on 16 vCPUs (AMD EPYC), summing to 1.9 min.", "r²SCAN+rVV10 relaxation in a fixed cell, 4 runs (12 atoms, 25 k-points, spin-polarised, cell with vacuum, 4 steps): 9 to 12 s each on 16 vCPUs (AMD EPYC), summing to 43 s.", "r²SCAN+rVV10 single point with band energies, 3 runs (12 atoms, 25 k-points, spin-polarised, cell with vacuum): from 9 s (bands at 30 k-points) to 24 s (bands at 78 k-points) on 16 vCPUs (AMD EPYC), summing to 55 s.", "HSE06 single point with band energies, 5 runs (12 atoms, spin-polarised): from 22 s to 36 s (both of those: 36 k-points, bands at 6 k-points) on 16 vCPUs (AMD EPYC), summing to 2.5 min.", "PBEsol+U single point, 12 runs (12 atoms, spin-polarised): from 7 s (3×3×3 k-mesh) to 15 s (9 k-points, cell with vacuum) on 4 vCPUs (AMD EPYC), summing to 2.0 min.", "PBEsol+U search for the lowest filling of the orbitals, 2 runs (12 atoms, spin-polarised, light settings): 20 s (3×3×3 k-mesh) and 21 s (9 k-points, cell with vacuum) on 4 vCPUs (AMD EPYC).", "Together these used 1.8 vCPU-hours."]}}